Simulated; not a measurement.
{"material": "Fm-3m NdS(100) on Pnma Ni₂Si(100)", "family": "joints between two conductors", "design": {"substrate": "Ni2Si", "film": "NdS", "fit": 1}, "method": "One abrupt interface between two stoichiometric slabs in vacuum, at 0 K, with the film strained to the substrate. Indices are on the axes of each space group's standard setting. Each crystal was relaxed beforehand in r²SCAN+rVV10 in VASP. The learned potential PET-MAD ranked its faces and endings, and with D3 chose the arrangement, and but for magnetic metals and some other magnets set the film's thinning and inner displacements and each slab's far face, which DFT holds as they are. r²SCAN+rVV10 in our DFT code (PAW, 480 eV, dipole correction) relaxed up to 6 Å on each side of the interface, and the same atoms of each slab alone, for up to three pairs of endings. The values are those of the pair with the highest work of separation less the cost of its two cuts, which is the potential's less what the bare slabs gain in DFT.", "check_against_measurements": {"summary": "The works were compared with published values for 30 pairs. The 6 pairs of solid elements, whose values rest on estimated surface energies, were 0.27 J/m² off (root mean square), but the 24 of a metal on a carbide, nitride or boride, mostly measured as liquid drops and then raised by 28% (the median by which the solid metals' calculated surface energies exceed their liquids' measured surface tensions), were 1.3 J/m² too high on average, and their differences hardly beat predicting none (1.15 against 1.26 J/m²). The work functions of 41 faces, nearly all of elements, were 0.31 eV off, and 0.11 eV too low on average. Works between other compounds, and the distance, are unchecked. About a fifth of the library was added after this comparison: most of its magnets, ordered alloys and semimetals, every crystal of over 24 atoms, and those with Pr, Nd or a noble gas.", "properties": {"work of separation": {"bar": "missed, with an error in a change of 1.18 J/m², against a bar of 0.45 and 1.44 for predicting no change", "least_change_taken_as_resolved": "1.45 J/m²"}, "contact potential": {"bar": "missed, with an error in a change of 0.41 eV, against a bar of 0.30 and 0.82 for predicting no change", "least_change_taken_as_resolved": "0.45 eV"}}}, "warnings": ["The 4f electrons of Nd are held in the core, as for a trivalent atom, by pslibrary's PAW files with an added f projector that was set by agreement with VASP.", "Nothing tests how far the two crystals would react in time, or whether this interface could be grown. Other faces, endings or oxygen contents can give very different values."], "caution": "Some of these results are doubtful; see the notes after them.", "substrate": {"formula": "Ni2Si", "space_group": "Pnma", "lattice_lengths_A": [4.913, 3.698, 6.996], "face": "(100)", "cells_in_the_ending": 1, "outer_planes_before_relaxing": "Ni, Ni at 0.4 Å, NiSi at 1.1 Å, NiSi at 1.7 Å", "on_the_relaxed_bare_face": "each element's outermost atom lies at a depth of 0.0 Å for Ni and 0.8 Å for Si", "bare_work_function_eV": 4.57}, "film": {"formula": "NdS", "space_group": "Fm-3m", "lattice_lengths_A": [5.735, 5.735, 5.735], "face": "(100)", "cells_in_the_ending": 1, "outer_planes_before_relaxing": "NdS, NdS at 2.9 Å", "on_the_relaxed_bare_face": "each element's outermost atom lies at a depth of 0.0 Å for S and 0.4 Å for Nd", "note": "The lattice lengths are the unstrained crystal's, and the bare levels the strained film's.", "bare_work_function_eV": 2.45}, "fit": "8 cells of NdS(100) on 5 of Ni₂Si(100), with [011] along [011], in 129.4 Å² and 230 atoms; the film is strained by +1.9% and −3.6% in the plane and +0.3% along its normal", "values": {"work_of_separation_J_per_m2": 2.23, "shortest_distance_across_A": 2.15, "contact_potential_eV": -2.13}, "standard_errors": {}, "definitions": {"work_of_separation_J_per_m2": "The energy to part the interface into two relaxed slabs, with the film still strained.", "shortest_distance_across_A": "The shortest distance between an atom of the substrate and one of the film.", "contact_potential_eV": "The film's work function less the substrate's, on the bare faces that join."}, "search": ["the learned potential PET-MAD, with D3's dispersion, relaxed 30 placings of 3 pairs of endings, and has a work of separation of 2.48 J/m² for this one", "Ni₂Si ends, before relaxing and in one cell of its face, in Ni, Ni at 0.4 Å, NiSi at 1.1 Å, NiSi at 1.7 Å", "NdS ends, before relaxing and in one cell of its face, in NdS, NdS at 2.9 Å", "the potential has no spin, and was given La in place of Nd"], "other_endings": ["in the same DFT with Ni₂Si ending in Ni, NiSi at 0.7 Å, NiSi at 1.3 Å, Ni at 2.0 Å, which ranks 0.18 J/m² behind: contact potential −2.39 eV and work of separation 1.97 J/m², with a bare work function of 4.84 eV for Ni₂Si and S–Ni nearest across (its joined cell's furthest atom, of Nd, moved 0.95 Å)", "in the same DFT with Ni₂Si ending in NiSi, NiSi at 0.7 Å, Ni at 1.4 Å, Ni at 1.8 Å, which ranks 0.45 J/m² behind: contact potential −2.19 eV and work of separation 1.79 J/m², with a bare work function of 4.64 eV for Ni₂Si and S–Ni nearest across (its joined cell's furthest atom, of Nd, moved 0.91 Å)"], "bonding": "shortest distance across 2.15 Å (S–Ni, the film's atom first); contacts within 1.17 times their covalent radii and 0.7 Å of both atoms' shortest: S–Ni 5.4 per nm² at 2.15–2.52 Å, Nd–Ni 14.7 per nm² at 2.59–3.60 Å, Nd–Si 6.2 per nm² at 3.00–3.48 Å", "structure": {"cell_A": [[3.698, 6.996, 0.0], [-14.792, 6.996, 0.0], [0.0, 0.0, 40.32]], "symbols": "Ni Si Si Ni Ni Ni Ni Si Si Ni Ni Ni Ni Si Si Ni Ni Ni Ni Si Si Ni Ni Ni Ni Si Si Ni Ni Ni Ni Si Si Ni Ni Ni Ni Si Si Ni Ni Ni Ni Si Si Ni Ni Ni Ni Si Si Ni Ni Ni Ni Si Si Ni Ni Ni Ni Si Si Ni Ni Ni Ni Si Si Ni Ni Ni Ni Si Si Ni Ni Ni Ni Si Si Ni Ni Ni Ni Si Si Ni Ni Ni Ni Si Si Ni Ni Ni Ni Si Si Ni Ni Ni Ni Si Si Ni Ni Ni Ni Si Si Ni Ni Ni Ni Si Si Ni Ni Ni Ni Si Si Ni Ni Ni Ni Si Si Ni Ni Ni Ni Si Si Ni Ni Ni Ni Si Si Ni Ni Ni Ni Si Si Ni Ni Ni Nd S Nd S Nd S Nd S Nd S Nd S Nd S Nd S Nd S Nd S Nd S Nd S Nd S Nd S Nd S Nd S Nd S Nd S Nd S Nd S Nd S Nd S Nd S Nd S Nd S Nd S Nd S Nd S Nd S Nd S Nd S Nd S Nd S Nd S Nd S Nd S Nd S Nd S Nd S Nd S", "substrate_atoms": 150, "positions_from_the_learned_potential_A": [[-10.17, 7.45, 7.44], [-10.17, 9.73, 7.53], [-12.02, 6.28, 7.91], [-8.32, 10.98, 8.04], [-8.32, 8.61, 8.6], [-10.17, 12.43, 9.0], [-10.17, 10.05, 9.8], [-10.17, 7.74, 9.76], [-8.32, 11.26, 10.31], [-12.02, 6.56, 10.38], [-8.32, 8.96, 11.09], [-10.17, 11.97, 11.5], [-10.17, 7.41, 12.07], [-10.17, 9.7, 12.28], [-12.02, 6.2, 12.68], [-8.32, 10.91, 12.87], [-8.34, 8.44, 13.52], [-10.17, 12.5, 13.93], [-10.14, 10.07, 14.51], [-10.16, 7.79, 14.82], [-8.34, 11.3, 15.18], [-12.02, 6.58, 15.38], [-8.33, 9.03, 16.0], [-10.19, 12.02, 16.47], [-10.09, 7.42, 17.12], [-10.15, 9.68, 17.55], [-11.99, 6.24, 17.71], [-8.29, 10.95, 17.59], [-8.15, 8.55, 18.49], [-13.77, 6.9, 19.06], [-6.47, 7.45, 7.44], [-6.47, 9.73, 7.53], [-8.32, 6.28, 7.91], [-8.32, 3.98, 8.04], [-4.62, 8.61, 8.6], [-10.17, 5.44, 9.0], [-6.47, 10.05, 9.8], [-6.47, 7.74, 9.76], [-8.32, 4.26, 10.31], [-8.32, 6.56, 10.38], [-4.62, 8.96, 11.09], [-10.17, 4.97, 11.5], [-6.47, 7.41, 12.07], [-6.47, 9.7, 12.28], [-8.32, 6.2, 12.68], [-4.62, 10.91, 12.87], [-4.66, 8.46, 13.46], [-10.17, 5.57, 13.92], [-6.51, 10.09, 14.53], [-6.48, 7.8, 14.72], [-8.33, 4.3, 15.11], [-8.31, 6.57, 15.38], [-4.64, 9.08, 15.81], [-10.16, 5.04, 16.32], [-6.46, 7.39, 16.97], [-6.45, 9.73, 17.37], [-8.24, 6.26, 17.75], [-8.29, 3.94, 17.51], [-4.69, 8.47, 18.13], [-10.07, 5.2, 18.72], [-2.77, 7.45, 7.44], [-2.77, 9.73, 7.53], [-4.62, 6.28, 7.91], [-4.62, 3.98, 8.04], [-0.92, 8.61, 8.6], [-6.47, 5.44, 9.0], [-2.77, 10.05, 9.8], [-2.77, 7.74, 9.76], [-4.62, 4.26, 10.31], [-4.62, 6.56, 10.38], [-0.93, 8.96, 11.09], [-6.47, 4.97, 11.5], [-2.77, 7.41, 12.07], [-2.77, 9.7, 12.28], [-4.62, 6.2, 12.68], [-4.62, 3.92, 12.87], [-0.88, 8.44, 13.45], [-6.48, 5.56, 13.87], [-6.47, 3.09, 14.49], [-2.77, 7.77, 14.53], [-4.59, 4.29, 15.12], [-4.62, 6.57, 15.28], [-0.94, 9.02, 15.79], [-6.45, 5.02, 16.2], [-2.81, 7.52, 16.73], [-2.78, 9.65, 17.53], [-4.57, 6.17, 17.62], [-4.59, 3.86, 17.45], [-0.95, 8.47, 18.15], [-6.39, 4.98, 18.54], [-13.87, 7.45, 7.44], [0.92, 2.73, 7.53], [2.77, 6.28, 7.91], [-12.02, 10.98, 8.04], [-12.02, 8.61, 8.6], [0.93, 5.44, 9.0], [0.92, 3.05, 9.8], [-13.87, 7.74, 9.76], [-12.02, 11.26, 10.31], [2.77, 6.56, 10.38], [-12.02, 8.96, 11.09], [0.92, 4.97, 11.5], [-13.87, 7.41, 12.07], [0.92, 2.7, 12.28], [2.77, 6.2, 12.68], [-12.02, 10.91, 12.87], [-11.98, 8.44, 13.5], [0.93, 5.52, 13.92], [0.94, 3.05, 14.56], [-13.87, 7.74, 14.6], [-11.98, 11.27, 15.19], [2.77, 6.53, 15.35], [-11.93, 9.08, 15.9], [0.94, 4.96, 16.33], [-13.9, 7.52, 16.82], [0.91, 2.74, 17.32], [2.81, 6.24, 17.73], [-12.04, 10.95, 17.76], [-12.08, 8.51, 18.2], [0.78, 5.33, 18.74], [0.92, 7.45, 7.44], [-2.77, 2.73, 7.53], [-0.92, 6.28, 7.91], [-0.92, 3.98, 8.04], [-0.92, 1.61, 8.6], [-2.77, 5.44, 9.0], [-2.77, 3.05, 9.8], [0.93, 7.74, 9.76], [-0.92, 4.26, 10.31], [-0.92, 6.56, 10.38], [-0.93, 1.97, 11.09], [-2.77, 4.97, 11.5], [0.92, 7.41, 12.07], [-2.77, 2.7, 12.28], [-0.92, 6.2, 12.68], [-0.92, 3.92, 12.87], [-0.95, 1.45, 13.5], [-2.78, 5.5, 13.9], [-2.76, 3.06, 14.53], [0.92, 7.76, 14.76], [-0.92, 4.26, 15.16], [-0.94, 6.53, 15.32], [-0.95, 2.0, 15.93], [-2.77, 5.05, 16.37], [0.89, 7.31, 17.01], [-2.77, 2.59, 17.24], [-1.1, 6.23, 17.7], [-0.96, 3.91, 17.56], [-0.98, 1.5, 18.43], [-2.91, 7.18, 19.04], [-6.52, 6.16, 32.6], [-3.75, 7.03, 32.88], [-3.74, 7.03, 29.78], [-6.52, 6.16, 29.76], [-6.52, 6.15, 26.82], [-3.74, 7.02, 26.82], [-3.73, 7.04, 23.88], [-2.81, 4.41, 23.85], [-6.42, 6.28, 20.55], [-3.6, 6.99, 21.09], [-2.82, 4.41, 32.6], [-0.05, 5.28, 32.88], [-0.05, 5.28, 29.78], [-2.82, 4.41, 29.76], [-2.82, 4.4, 26.82], [-0.05, 5.28, 26.82], [-0.05, 5.28, 23.83], [0.88, 2.66, 23.79], [-2.83, 4.41, 19.8], [-0.06, 5.23, 20.88], [0.88, 2.66, 32.6], [-11.14, 10.53, 32.88], [-11.14, 10.53, 29.78], [0.88, 2.66, 29.76], [0.88, 2.65, 26.82], [-11.14, 10.52, 26.82], [-11.14, 10.52, 23.94], [-10.22, 7.89, 23.79], [0.97, 2.65, 20.4], [-11.14, 10.47, 21.14], [-10.22, 7.91, 32.6], [-7.44, 8.78, 32.88], [-7.44, 8.78, 29.78], [-10.22, 7.91, 29.76], [-10.22, 7.9, 26.82], [-7.44, 8.77, 26.82], [-7.46, 8.78, 23.78], [-6.53, 6.17, 23.74], [-10.38, 7.85, 20.28], [-7.56, 8.79, 20.8], [-4.67, 9.66, 32.6], [-5.59, 3.53, 32.88], [-5.59, 3.53, 29.78], [-4.67, 9.65, 29.76], [-4.67, 9.65, 26.82], [-5.59, 3.53, 26.82], [-5.59, 3.55, 23.88], [-0.95, 7.92, 23.81], [-4.56, 9.73, 20.39], [-5.51, 3.6, 21.07], [-0.97, 7.91, 32.6], [-1.9, 1.79, 32.88], [-1.89, 1.78, 29.78], [-0.97, 7.91, 29.76], [-0.97, 7.9, 26.82], [-1.9, 1.78, 26.82], [-1.87, 1.81, 23.82], [2.71, 6.16, 23.85], [-0.83, 7.95, 20.72], [-1.77, 1.87, 20.8], [2.73, 6.16, 32.6], [-12.99, 7.03, 32.88], [-12.99, 7.03, 29.78], [2.73, 6.16, 29.76], [2.73, 6.15, 26.82], [-12.99, 7.02, 26.82], [-12.99, 7.02, 23.92], [-8.37, 11.39, 23.79], [2.69, 6.12, 20.82], [-13.05, 6.97, 21.13], [-8.37, 11.4, 32.6], [-9.29, 5.28, 32.88], [-9.29, 5.28, 29.78], [-8.37, 11.4, 29.76], [-8.37, 11.4, 26.82], [-9.29, 5.28, 26.82], [-9.31, 5.27, 23.8], [-4.69, 9.65, 23.75], [-8.54, 11.36, 20.37], [-9.43, 5.26, 20.91]], "relaxed_positions_A": [[-10.17, 7.45, 7.44], [-10.17, 9.73, 7.53], [-12.02, 6.28, 7.91], [-8.32, 10.98, 8.04], [-8.32, 8.61, 8.6], [-10.17, 12.43, 9.0], [-10.17, 10.05, 9.8], [-10.17, 7.74, 9.76], [-8.32, 11.26, 10.31], [-12.02, 6.56, 10.38], [-8.32, 8.96, 11.09], [-10.17, 11.97, 11.5], [-10.17, 7.41, 12.07], [-10.17, 9.7, 12.28], [-12.02, 6.2, 12.68], [-8.32, 10.91, 12.87], [-8.34, 8.38, 13.56], [-10.15, 12.55, 13.97], [-10.14, 10.07, 14.51], [-10.15, 7.83, 14.96], [-8.35, 11.3, 15.19], [-12.01, 6.58, 15.47], [-8.31, 9.08, 16.05], [-10.2, 12.0, 16.51], [-10.05, 7.39, 17.21], [-10.16, 9.65, 17.64], [-11.96, 6.24, 17.78], [-8.34, 10.96, 17.68], [-8.19, 8.52, 18.58], [-13.77, 6.85, 19.08], [-6.47, 7.45, 7.44], [-6.47, 9.73, 7.53], [-8.32, 6.28, 7.91], [-8.32, 3.98, 8.04], [-4.62, 8.61, 8.6], [-10.17, 5.44, 9.0], [-6.47, 10.05, 9.8], [-6.47, 7.74, 9.76], [-8.32, 4.26, 10.31], [-8.32, 6.56, 10.38], [-4.62, 8.96, 11.09], [-10.17, 4.97, 11.5], [-6.47, 7.41, 12.07], [-6.47, 9.7, 12.28], [-8.32, 6.2, 12.68], [-4.62, 10.91, 12.87], [-4.67, 8.42, 13.49], [-10.16, 5.65, 13.98], [-6.51, 10.11, 14.51], [-6.49, 7.84, 14.84], [-8.33, 4.32, 15.15], [-8.31, 6.57, 15.5], [-4.63, 9.1, 15.84], [-10.17, 4.96, 16.38], [-6.48, 7.43, 17.06], [-6.46, 9.75, 17.56], [-8.16, 6.18, 17.86], [-8.28, 3.92, 17.6], [-4.69, 8.44, 18.17], [-10.07, 5.21, 18.77], [-2.77, 7.45, 7.44], [-2.77, 9.73, 7.53], [-4.62, 6.28, 7.91], [-4.62, 3.98, 8.04], [-0.92, 8.61, 8.6], [-6.47, 5.44, 9.0], [-2.77, 10.05, 9.8], [-2.77, 7.74, 9.76], [-4.62, 4.26, 10.31], [-4.62, 6.56, 10.38], [-0.93, 8.96, 11.09], [-6.47, 4.97, 11.5], [-2.77, 7.41, 12.07], [-2.77, 9.7, 12.28], [-4.62, 6.2, 12.68], [-4.62, 3.92, 12.87], [-0.88, 8.4, 13.46], [-6.49, 5.62, 13.95], [-6.48, 3.11, 14.48], [-2.78, 7.81, 14.61], [-4.62, 4.3, 15.13], [-4.64, 6.58, 15.34], [-0.95, 9.03, 15.79], [-6.45, 4.98, 16.37], [-2.82, 7.48, 16.78], [-2.77, 9.6, 17.56], [-4.63, 6.14, 17.66], [-4.55, 3.83, 17.45], [-0.92, 8.43, 18.15], [-6.29, 4.68, 18.8], [-13.87, 7.45, 7.44], [0.92, 2.73, 7.53], [2.77, 6.28, 7.91], [-12.02, 10.98, 8.04], [-12.02, 8.61, 8.6], [0.93, 5.44, 9.0], [0.92, 3.05, 9.8], [-13.87, 7.74, 9.76], [-12.02, 11.26, 10.31], [2.77, 6.56, 10.38], [-12.02, 8.96, 11.09], [0.92, 4.97, 11.5], [-13.87, 7.41, 12.07], [0.92, 2.7, 12.28], [2.77, 6.2, 12.68], [-12.02, 10.91, 12.87], [-11.96, 8.39, 13.53], [0.93, 5.56, 13.94], [0.94, 3.06, 14.53], [-13.85, 7.78, 14.69], [-11.98, 11.28, 15.18], [2.77, 6.53, 15.4], [-11.95, 9.12, 15.93], [0.94, 4.91, 16.36], [-13.92, 7.51, 16.87], [0.91, 2.72, 17.41], [2.79, 6.22, 17.79], [-12.04, 10.94, 17.81], [-12.09, 8.48, 18.22], [0.78, 5.34, 18.77], [0.92, 7.45, 7.44], [-2.77, 2.73, 7.53], [-0.92, 6.28, 7.91], [-0.92, 3.98, 8.04], [-0.92, 1.61, 8.6], [-2.77, 5.44, 9.0], [-2.77, 3.05, 9.8], [0.93, 7.74, 9.76], [-0.92, 4.26, 10.31], [-0.92, 6.56, 10.38], [-0.93, 1.97, 11.09], [-2.77, 4.97, 11.5], [0.92, 7.41, 12.07], [-2.77, 2.7, 12.28], [-0.92, 6.2, 12.68], [-0.92, 3.92, 12.87], [-0.94, 1.41, 13.52], [-2.78, 5.55, 13.93], [-2.76, 3.07, 14.52], [0.92, 7.78, 14.82], [-0.92, 4.26, 15.16], [-0.94, 6.53, 15.35], [-0.93, 2.02, 15.95], [-2.75, 5.02, 16.39], [0.91, 7.29, 17.03], [-2.75, 2.55, 17.32], [-1.08, 6.2, 17.71], [-0.96, 3.9, 17.59], [-0.95, 1.47, 18.48], [-2.87, 7.23, 19.08], [-6.55, 6.23, 32.41], [-3.78, 7.1, 32.68], [-3.78, 7.1, 29.59], [-6.55, 6.23, 29.57], [-6.55, 6.22, 26.63], [-3.78, 7.1, 26.63], [-3.75, 7.11, 23.81], [-2.85, 4.48, 23.73], [-6.46, 6.44, 20.69], [-3.66, 7.06, 21.07], [-2.86, 4.48, 32.41], [-0.08, 5.36, 32.68], [-0.08, 5.35, 29.59], [-2.86, 4.48, 29.57], [-2.86, 4.47, 26.63], [-0.08, 5.35, 26.63], [-0.08, 5.35, 23.76], [0.84, 2.72, 23.67], [-2.83, 4.45, 19.79], [-0.08, 5.3, 20.88], [0.84, 2.73, 32.41], [-11.18, 10.6, 32.68], [-11.17, 10.6, 29.59], [0.84, 2.73, 29.57], [0.84, 2.72, 26.63], [-11.18, 10.59, 26.63], [-11.19, 10.59, 23.84], [-10.26, 7.96, 23.68], [0.93, 2.71, 20.41], [-11.18, 10.55, 21.08], [-10.25, 7.98, 32.41], [-7.48, 8.85, 32.68], [-7.48, 8.85, 29.59], [-10.25, 7.98, 29.57], [-10.25, 7.97, 26.63], [-7.48, 8.85, 26.63], [-7.5, 8.84, 23.75], [-6.57, 6.24, 23.68], [-10.4, 7.92, 20.39], [-7.61, 8.88, 20.82], [-4.71, 9.73, 32.41], [-5.63, 3.61, 32.68], [-5.63, 3.6, 29.59], [-4.7, 9.73, 29.57], [-4.7, 9.72, 26.63], [-5.63, 3.6, 26.63], [-5.64, 3.63, 23.75], [-0.99, 7.99, 23.73], [-4.61, 9.82, 20.49], [-5.58, 3.74, 20.85], [-1.01, 7.98, 32.41], [-1.93, 1.86, 32.68], [-1.93, 1.86, 29.59], [-1.01, 7.98, 29.57], [-1.01, 7.97, 26.63], [-1.93, 1.85, 26.63], [-1.91, 1.87, 23.75], [2.68, 6.22, 23.76], [-0.86, 8.01, 20.8], [-1.82, 1.91, 20.8], [2.69, 6.23, 32.41], [-13.03, 7.1, 32.68], [-13.02, 7.1, 29.59], [2.69, 6.23, 29.57], [2.69, 6.22, 26.63], [-13.02, 7.1, 26.63], [-13.05, 7.09, 23.84], [-8.42, 11.46, 23.69], [2.65, 6.18, 20.86], [-13.09, 7.03, 21.11], [-8.4, 11.48, 32.41], [-9.33, 5.36, 32.68], [-9.33, 5.35, 29.59], [-8.4, 11.48, 29.57], [-8.4, 11.47, 26.63], [-9.33, 5.35, 26.63], [-9.35, 5.34, 23.77], [-4.71, 9.72, 23.64], [-8.55, 11.43, 20.48], [-9.47, 5.34, 20.94]], "largest_force_eV_per_A": 0.059}, "notes_on_the_results": {"warnings": ["The joined cell has rearranged, moving an atom of Ni in Ni₂Si by 1.7 Å, and another search could end elsewhere."]}, "run_times": ["structure search with the learned potential PET-MAD and D3 (230 atoms): 448 s on 16 vCPUs (Intel Xeon).", "r²SCAN+rVV10 relaxation of a slab in our DFT code, 7 runs (80 to 230 atoms): 242 to 1,889 s each on 16 vCPUs (AMD EPYC, Intel Xeon).", "r²SCAN+rVV10 single point of a slab in our DFT code, 7 runs (80 to 230 atoms): 105 to 1,141 s each on 16 vCPUs (AMD EPYC, Intel Xeon)."]}